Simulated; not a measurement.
{"formula": "SrV2O6", "space_group": "C222", "property": "Seebeck coefficient against doping and temperature", "of": {"carriers": "holes"}, "method": {"name": "Boltzmann equation at a constant relaxation time, on HSE06's bands with spin–orbit coupling, as our own script fitted them to its levels and r²SCAN's", "program": "The DFT code and BoltzTraP2 26.3.1", "known_error": "In our only tests with gaps over 1 eV in r²SCAN, on three oxides and TiCoSb, whose gaps reach 2.2 eV, it fell short of all 14 measured coefficients, typically by a third."}, "notes": ["BoltzTraP2 interpolated the bands from 90 k-points that symmetry leaves distinct, and misses further points near the edges by about 2 meV.", "Each mass is that of one parabolic band with as many holes and the same conductivity or Seebeck coefficient.", "The values without an axis are for grains of all orientations side by side.", "While one sign of carrier conducts, the coefficient depends on how the relaxation time changes with energy, and not on its length. The second set of values has scattering in proportion to the density of states, which in doped crystals missed measurements by more, nearly always falling short, and sometimes had the wrong sign.", "Doping only moves the Fermi level in the static crystal's bands, which is crude at 10²¹ per cm³. Phonon drag and polarons are left out, and whether the crystal can be so doped or so heated isn't calculated.", "The remaining notes are on the crystal's structure and ground state.", "In our tests on thirteen oxides of pentavalent V, the gap in r²SCAN was from 13% narrower than the measured one to 30% wider, and more often wider."], "caution": "Some of these results are doubtful; see the notes after them.", "values": {"net_doping_per_cm3": [1e+18, 1e+19, 1e+20, 1e+21], "seebeck_coefficient_microvolt_per_K": {"300 K": [671, 473, 280, 116], "600 K": [772, 574, 377, 186], "900 K": [824, 626, 428, 232]}, "seebeck_coefficient_with_scattering_by_density_of_states_microvolt_per_K": {"300 K": [593, 394, 199, 24], "600 K": [700, 501, 303, 111], "900 K": [761, 563, 365, 169]}, "seebeck_coefficient_by_axis_microvolt_per_K": {"a": {"300 K": [682, 484, 290, 117], "600 K": [769, 571, 373, 179], "900 K": [815, 617, 418, 222]}, "b": {"300 K": [641, 443, 248, 81], "600 K": [754, 556, 359, 173], "900 K": [827, 629, 431, 241]}, "c": {"300 K": [674, 477, 286, 143], "600 K": [795, 597, 400, 211], "900 K": [842, 644, 446, 250]}}, "conductivity_over_relaxation_time_1e18_per_ohm_m_s": {"300 K": [0.0056, 0.056, 0.53, 3.6], "600 K": [0.0025, 0.025, 0.24, 2.0], "900 K": [0.0015, 0.015, 0.15, 1.3]}, "conductivity_over_relaxation_time_by_axis_1e18_per_ohm_m_s": {"a": {"300 K": [0.0095, 0.095, 0.92, 6.7], "600 K": [0.0043, 0.043, 0.43, 3.6], "900 K": [0.0025, 0.025, 0.25, 2.2]}, "b": {"300 K": [0.0039, 0.039, 0.36, 2.0], "600 K": [0.0014, 0.014, 0.13, 1.1], "900 K": [0.00079, 0.0079, 0.078, 0.69]}, "c": {"300 K": [0.0034, 0.034, 0.32, 2.2], "600 K": [0.0017, 0.017, 0.17, 1.5], "900 K": [0.0011, 0.011, 0.11, 1.0]}}, "fermi_level_below_the_valence_band_top_eV": {"300 K": [-0.14, -0.08, -0.02, 0.05], "600 K": [-0.37, -0.25, -0.13, 0.0], "900 K": [-0.61, -0.44, -0.26, -0.07]}, "conductivity_mass_in_electron_masses": {"300 K": [5.0, 5.1, 5.3, 7.7], "600 K": [11, 11, 12, 14], "900 K": [19, 19, 19, 21]}, "seebeck_mass_in_electron_masses": {"300 K": [4.0, 4.0, 4.0, 4.3], "600 K": [4.3, 4.3, 4.3, 4.2], "900 K": [4.3, 4.3, 4.3, 4.2]}, "highest_power_factor_over_relaxation_time_1e10_W_per_m_K2_s": {"300 K": 5.6, "600 K": 7.1, "900 K": 7.1}, "doping_at_that_power_factor_per_cm3": {"300 K": 4e+20, "600 K": 9e+20, "900 K": 1e+21}, "seebeck_coefficient_at_that_power_factor_microvolt_per_K": {"300 K": 170, "600 K": 192, "900 K": 232}, "gap_of_these_bands_eV": 4.36}, "structure": {"cell": {"a": 8.253, "b": 12.369, "c": 7.64}, "sites": [["Sr", "2a", 0, 0, 0], ["Sr", "4h", 0, 0.1708, 0.5], ["V", "4k", 0.25, 0.25, 0.9222], ["V", "8l", 0.184, 0.4298, 0.2598], ["O", "4j", 0, 0.5, 0.239], ["O", "8l", 0.0865, 0.2373, 0.8015], ["O", "8l", 0.1604, 0.0105, 0.7002], ["O", "8l", 0.1786, 0.3425, 0.4202], ["O", "8l", 0.2435, 0.3702, 0.0547]], "relaxed_in": "r²SCAN", "starting_structure": "a guess, made by putting other elements into another crystal's structure, and relaxing or resizing it with learned potentials"}, "ground_state": {"method": "r²SCAN", "program": "dft", "energy_above_hull_meV_per_atom": 1, "magnetic_order": "none"}, "notes_on_the_results": {"notes": ["The holes are so heavy that they may hop rather than move in bands, which the calculation assumes.", "The bands are r²SCAN's, corrected by a fit to HSE06's own levels at 38 k-points. Near the edges the fit misses a point that is left out of it by about 5 meV, on average.", "The bands have a gap of 4.36 eV, against a gap of 3.19 eV in r²SCAN with spin–orbit coupling.", "Within 0.3 eV of their top, the valence bands have maxima at Γ (one valley), at a point near k = (0, 0.53, 0) (2 valleys, 0.09 eV lower), at the zone-boundary point k = (0, 1, 0) (one valley, 0.14 eV lower), at Γ (one valley, 0.22 eV lower) and further off at other points. Here k is in the reciprocal axes of the conventional cell. Valleys with a barrier of under 15 meV between them count as one.", "The highest power factor is sought among the dopings of 10¹⁷ to 10²¹ per cm³ that give the coefficient the carriers' own sign, and leave the Fermi level within 0.5 eV of the gap. At 900 K it is still rising at one of those limits."]}, "run_times": {"this_property": ["r²SCAN+SOC single point with band energies, 4 runs (27 atoms, 3×3×3 k-mesh): from 18 s (bands at 8 k-points) to 4.2 min (bands at 63 k-points) on 16 vCPUs, summing to 6.5 min.", "Gaussian-process model of a hybrid's correction to the bands, 3 runs: 1 to 2 s each on 4 vCPUs (AMD EPYC), summing to 5 s.", "HSE06+SOC single point with band energies, 5 runs (27 atoms, 3×3×3 k-mesh, bands at 6 k-points, light settings): 9.4 to 11 min each on 16 vCPUs (Intel Xeon), summing to 50 min.", "BoltzTraP2, band interpolation and Boltzmann transport (27 atoms, 52 bands, 90 irreducible k-points): 7 s on 4 vCPUs (AMD EPYC).", "BoltzTraP2, band interpolation and search for valleys (27 atoms, 52 bands, 90 irreducible k-points): 2 s on 4 vCPUs (AMD EPYC).", "Together these used 15 vCPU-hours."]}}